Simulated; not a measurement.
{"formula": "Tl2HgSnSe4", "space_group": "I-42m", "property": "surface energy and band edges", "of": {"face": "(3 0 1)", "terminations": ["Se, with TlHg at 0.64 Å beneath it as cut", "Se, with TlSn at 0.73 Å beneath it as cut"]}, "method": {"name": "r²SCAN+rVV10 on a slab", "program": "dft"}, "notes": ["The cut isn't flat, but goes round some atoms.", "The cut breaks 13.4 Tl–Se (3.37 to 3.50 Å), 1.1 Hg–Se (2.72 Å) and 1.1 Sn–Se (2.55 Å) bonds per nm², besides 1.1 Tl–Tl (3.47 Å) contacts, for the two new faces together.", "The slab's two sides differ, so its energy and stress are their means, and any pair of numbers is in the order of the terminations.", "The slab is bare and stoichiometric. A learned potential (PET-OMat) chose its cut.", "The values leave out spin–orbit coupling.", "The remaining notes are on the crystal's structure and ground state.", "Without spin–orbit coupling, a narrow gap in r²SCAN+rVV10 of a compound of Sb, Te, Hg or Tl can be too wide as well as too narrow."], "caution": "Some of these results are doubtful; see the notes after them.", "structure": {"cell": {"a": 8.029, "c": 6.931}, "sites": [["Tl", "4c", 0, 0.5, 0], ["Hg", "2a", 0, 0, 0], ["Sn", "2b", 0, 0, 0.5], ["Se", "8i", 0.1749, 0.1749, 0.2681]], "relaxed_in": "r²SCAN+rVV10", "starting_structure": "a calculated one from the Materials Project", "slab": {"atoms": 64, "thickness_A": 20.0, "surface_cell": {"a": 8.03, "b": 11.85, "gamma": 109.8}}}, "values": {"mean_surface_energy_J_per_m2": null, "ionisation_energy_eV": null, "electron_affinity_eV": null}, "ground_state": {"method": "r²SCAN+rVV10", "program": "dft", "energy_above_hull_meV_per_atom": 0, "magnetic_order": "none"}, "notes_on_the_results": {"notes": ["As cut, the slab has an electric field inside, from a polar cut or from charge that passes between its sides, and it wasn't relaxed. Another termination of this face needn't have one. Such a field tilts a slab's levels, and makes its energy depend on its thickness. So its figures are unreliable, and none is given as a value."], "on_the_method": {"known_error": "None applies, since it gives no value."}}, "run_times": {"this_property": ["The learned potential PET-OMat, first guess at the structure, which DFT may not use (8 atoms): 7 s on 4 vCPUs (AMD EPYC).", "The learned potential PET-OMat, screening and relaxations of candidate slabs, 4 runs (at most 128 atoms): from 65 s (1 face) to 6.2 min (12 faces) on 16 vCPUs (AMD EPYC), summing to 14 min.", "r²SCAN+rVV10 relaxation in a fixed cell, 2 runs (24 atoms, cell with vacuum): 27 s (12 k-points, 5 steps) and 66 s (16 k-points, 6 steps) on 16 vCPUs (AMD EPYC).", "r²SCAN+rVV10 single point, 3 runs (cell with vacuum): from 23 s (24 atoms, 20 k-points) to 2.4 min (56 atoms, 15 k-points) on 16 vCPUs (AMD EPYC), summing to 3.4 min.", "r²SCAN+rVV10 single point, 4 runs (8 atoms): from 22 s (150 k-points) to 3.0 min (1,040 k-points) on 4 vCPUs, summing to 4.8 min.", "r²SCAN+rVV10 single point (56 atoms, 40 k-points, cell with vacuum): 9 s on one H100 GPU.", "r²SCAN+rVV10 relaxation in a fixed cell (32 atoms, 16 k-points, cell with vacuum, 6 steps): 1.9 min on 4 vCPUs (AMD EPYC 9R45).", "r²SCAN+rVV10 relaxation in a fixed cell (40 atoms, 12 k-points, cell with vacuum, 6 steps): 63 s on 16 vCPUs (Intel Xeon).", "r²SCAN+rVV10 single point, 7 runs: from 24 s (32 atoms, 25 k-points, cell with vacuum) to 7.3 min (64 atoms, 35 k-points, cell with vacuum) on 16 vCPUs, summing to 24 min.", "r²SCAN+rVV10 single point, 3 runs: from 17 s (24 atoms, 6 k-points, cell with vacuum) to 28 s (24 atoms, 9 k-points, cell with vacuum) on 4 vCPUs (AMD EPYC), summing to 65 s.", "r²SCAN+rVV10 single point with band energies, 2 runs: 4 s (8 atoms, 4×4×4 k-mesh, bands at 1 k-point) and 3.6 min (32 atoms, 25 k-points, bands at 20 k-points, cell with vacuum) on 4 vCPUs.", "r²SCAN+rVV10 single point with band energies (40 atoms, 20 k-points, bands at 16 k-points, cell with vacuum): 96 s on 16 vCPUs (Intel Xeon).", "HSE06 single point with band energies (8 atoms, 4×4×4 k-mesh, bands at 2 k-points): 45 s on 16 vCPUs (AMD EPYC).", "HSE06 single point, 2 runs (24 atoms, cell with vacuum): 2.0 min (9 k-points) and 2.1 min (6 k-points) on 16 vCPUs (Intel Xeon).", "r²SCAN+rVV10 single point with band energies (8 atoms, 5×5×5 k-mesh, bands at 1 k-point): 14 s on 4 vCPUs (Intel Xeon Platinum 8488C).", "Together these used 14 vCPU-hours and 9 s of an H100.", "These runs were for 5 cuts of its faces together."]}}